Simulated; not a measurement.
{"formula": "La6TeSe2S3", "space_group": "C2/m", "property": "plasma frequency and Fermi velocity", "method": {"name": "r²SCAN+rVV10", "program": "The DFT code and BoltzTraP2 26.3.1", "known_error": "In our tests on 28 metals, its plasma frequencies missed the measured ones by 13% in the median and were mostly too high, most of all in the magnets Fe and FeSn, at 1.7 and 2.6 times the measured."}, "notes": ["BoltzTraP2 interpolated the bands from 457 irreducible k-points. The sums over the Fermi surface are at 300 K, without spin–orbit coupling. The plasma frequency is Drude's, unscreened. All electrons are taken to have one mean free path λ, which isn't calculated. Correlations that make electrons heavier are left out."], "structure": {"cell": {"a": 18.684, "b": 4.249, "c": 8.595, "beta": 104.08}, "sites": [["La", "4i", 0.1622, 0, 0.5932], ["La", "4i", 0.1758, 0, 0.0744], ["La", "4i", 0.4967, 0, 0.2741], ["Te", "2a", 0, 0, 0], ["Se", "4i", 0.3321, 0, 0.6662], ["S", "2c", 0, 0, 0.5], ["S", "4i", 0.3354, 0, 0.169]], "relaxed_in": "r²SCAN+rVV10", "starting_structure": "a calculated one from the Alexandria database"}, "values": {"plasma_frequency_eV": 3.07, "rms_fermi_velocity_1e5_m_per_s": 4.86, "resistivity_times_mean_free_path_1e-16_ohm_m2": 27.4, "lowest_plasma_frequency_eV": 2.0, "highest_plasma_frequency_eV": 3.5, "resistivity_times_mean_free_path_along_best_axis_1e-16_ohm_m2": 21.1, "resistivity_times_mean_free_path_along_worst_axis_1e-16_ohm_m2": 57.3}, "ground_state": {"method": "r²SCAN+rVV10", "program": "dft", "energy_above_hull_meV_per_atom": 14, "magnetic_order": "none"}, "notes_on_the_results": {"notes": ["The plasma frequency is 3.50 eV along b, 3.47 at 22° from [101] and 2.00 at 20° from [10−1], with a root mean square of 3.07. On their own k-mesh, these sums have 0.42 states per eV and atom at the Fermi level.", "The resistivity times λ is 21.1 × 10⁻¹⁶ Ω m² along b, 22.3 at 22° from [101] and 57.3 at 20° from [10−1], with a harmonic mean of 27.4."]}, "run_times": {"this_property": ["r²SCAN+rVV10 single point with band energies, 5 runs (12 atoms, 135 k-points): from 17 s (bands at 69 k-points) to 34 s (bands at 320 k-points) on 16 vCPUs (AMD EPYC), summing to 2.2 min.", "BoltzTraP2, band interpolation and Boltzmann transport, 3 runs (12 atoms, 7 bands): from 3 s (69 irreducible k-points) to 5 s (457 irreducible k-points) on 4 vCPUs (Intel Xeon), summing to 11 s.", "Together these used 37 vCPU-minutes."]}}